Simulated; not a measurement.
{"formula": "Ca2MnO3", "space_group": "I4/mmm", "property": "band gap", "method": {"name": "HSE06, without phonons or spin–orbit coupling", "program": "dft", "known_error": "In our tests on eight chalcogenides of divalent manganese, HSE06 missed the measured gap by 0.3 eV on average, and was about 1 eV too narrow in the one oxide."}, "notes": ["Whether the gap is direct is judged in the zone of the magnetic cell, which is twice as large as the crystal's primitive cell and folds its bands.", "Excitations within a partly filled d shell can absorb light far below this gap.", "The remaining notes are on the crystal's structure and ground state.", "r²SCAN+U can choose the wrong magnetic order, or give one to a crystal that really has none."], "structure": {"cell": {"a": 3.329, "c": 13.907}, "sites": [["Ca", "4e", 0, 0, 0.3374], ["Mn", "2a", 0, 0, 0], ["O", "2b", 0, 0, 0.5], ["O", "4e", 0, 0, 0.1608]], "relaxed_in": "r²SCAN+U (U = 1.7 eV on Mn)", "starting_structure": "a calculated one from the Materials Project"}, "values": {"band_gap_eV": 3.92, "gap_type": "indirect", "least_direct_gap_eV": 4.45, "sizes_of_the_largest_moments_within_atomic_spheres_μB": {"Mn": 4.29}}, "ground_state": {"method": "r²SCAN+U", "program": "dft", "energy_above_hull_meV_per_atom": 27, "band_gap_eV": 3.12, "magnetic_order": "antiferromagnetic"}, "run_times": {"this_property": ["HSE06 single point with band energies (12 atoms, 36 k-points, bands at 6 k-points, spin-polarised): 19 s on 16 vCPUs (AMD EPYC)."]}}